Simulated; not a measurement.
{"formula": "CoNi5Rh4", "space_group": "C2/m", "property": "electric field gradients and quadrupole couplings", "method": {"name": "r²SCAN", "program": "our DFT code", "known_error": "In our tests on 74 crystals, none a known magnet or with a U, 83 quadrupole couplings lay typically 10% from the measured ones, but small ones can be far off, and in four salts with nearly degenerate d orbitals Fe's Mössbauer splittings were mostly 1.6 to 3 times too large."}, "notes": ["The gradients are for atoms at rest. Vzz is the tensor's principal value of largest size. A coupling is the size of eQVzz/h, for the isotope's tabulated quadrupole moment Q (Stone, IAEA, INDC(NDS)-0833, 2021). A site's number counts its element's sites in the structure's order.", "The gradients are those of the magnetic state, whose order, uneven filling of the orbitals or slight distortion can give a site a gradient or an asymmetry that the structure's symmetry forbids. Where it makes a site's atoms differ, the largest is given. An NQR line leaves out the hyperfine field of that order, which would split it.", "The remaining notes are on the crystal's structure and ground state.", "r²SCAN puts the magnetic metals Cr, Fe and Co too low in energy beside many of their compounds, so one that has been made can seem unstable, most of all where that element is among its competing phases.", "r²SCAN can give a metal moments that are too large, or that the real one lacks, and can choose the wrong order."], "caution": "Some of these results are doubtful; see the notes after them.", "values": {"sites": {"Co": {"Vzz_1e21_V_per_m2": 1.98, "asymmetry": 0.08, "Vzz_axis": "at 51° to its shortest bond (to Rh)", "isotope": "59Co", "quadrupole_coupling_size_MHz": 20.1, "highest_NQR_line_MHz": 4.3}, "Ni1": {"Vzz_1e21_V_per_m2": 2.54, "asymmetry": 0.54, "isotope": "61Ni", "quadrupole_coupling_size_MHz": 9.95, "highest_NQR_line_MHz": 5.21}, "Ni2": {"Vzz_1e21_V_per_m2": -2.94, "asymmetry": 0.28, "isotope": "61Ni", "quadrupole_coupling_size_MHz": 11.5, "highest_NQR_line_MHz": 5.83}, "Ni3": {"Vzz_1e21_V_per_m2": -0.96, "asymmetry": 0.78, "isotope": "61Ni", "quadrupole_coupling_size_MHz": 3.76, "highest_NQR_line_MHz": 2.06}, "Rh1": {"Vzz_1e21_V_per_m2": -0.96, "asymmetry": 0.24}, "Rh2": {"Vzz_1e21_V_per_m2": -0.3, "asymmetry": 0.16}}}, "structure": {"cell": {"a": 13.204, "b": 3.661, "c": 5.142, "beta": 102.67}, "sites": [["Co", "2a", 0, 0, 0], ["Ni", "2c", 0, 0, 0.5], ["Ni", "4i", 0.2003, 0, 0.5969], ["Ni", "4i", 0.4002, 0, 0.2079], ["Rh", "4i", 0.1983, 0, 0.097], ["Rh", "4i", 0.4043, 0, 0.6998]], "relaxed_in": "r²SCAN", "starting_structure": "a calculated one from the Alexandria database"}, "ground_state": {"method": "r²SCAN", "program": "our DFT code", "energy_above_hull_meV_per_atom": 21, "magnetic_order": "ferromagnetic"}, "notes_on_the_results": {"notes": ["By Löwdin's projections, Co's d orbitals hold 7.59 electrons, and dxy + dx²−y² − (dxz + dyz)/2 − dz² is +0.06, with z along the axis of Vzz. These counts move charge from anions to cations, so they compare only between sites with like neighbours, and to about 0.03 electron. A positive imbalance makes Vzz more positive, but uneven p orbitals, which aren't counted, often outweigh it.", "The gradient at Ni1, Ni2 and Ni3 is less sure than the known error says. In our repeats of gradients over 0.3 × 10²¹ V/m² that passed our other checks, our DFT code's and VASP's sizes differed by over a quarter at 17 of 48 sites of Ni and 12 of 44 of Ir, against 4% of all others.", "At Ni1, Ni2, Ni3, Rh1 and Rh2, a coarser mesh of k-points may change the gradient by up to a quarter, or by 0.04 × 10²¹ V/m² where it is small.", "The remaining notes are on the crystal's structure and ground state.", "The ground state leaves out spin–orbit coupling, which is strong on Rh, and can change or remove the moments, and with them the order and any gap."]}, "run_times": {"this_property": ["Our DFT code, r²SCAN single point with electric field gradients, 2 runs (10 atoms, spin-polarised): 3.1 min (1,600 k-points) and 5.3 min (3,600 k-points) on 16 vCPUs (AMD EPYC).", "Our DFT code, r²SCAN single point (10 atoms, 768 k-points, spin-polarised): 1.9 min on 16 vCPUs (AMD EPYC).", "Together these used 2.8 vCPU-hours."]}}